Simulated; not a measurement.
{"formula": "Ca2GeS4", "space_group": "Pnma", "property": "dielectric response", "method": {"name": "r²SCAN perturbation theory for the field, and r²SCAN+rVV10 finite displacements for the vibrations, at 0 K", "program": "dft", "known_error": "In our tests against measurements, in r²SCAN, electronic permittivities of main-group and closed-shell compounds were typically 4% too high (65 crystals), and static ones under 20 were 4% off (85, mostly measured at room temperature)."}, "notes": ["The indices and the reflectance, at normal incidence, hold well below the gap and above the vibrations, and the polarisability is by Clausius and Mossotti's relation. A single permittivity is a mean over directions, and the single index and the reflectance follow from the mean electronic permittivity. The principal indices are listed lowest first, and the birefringence is their spread.", "Tensors have x along a and y in the plane of a and b, and a Born tensor is that of the atom at its site's listed position, with a row for each direction of the field. An element's sites are numbered in the structure's order.", "The listed frequencies are harmonic, at Γ and transverse, with each degenerate set given once. Stability away from Γ wasn't calculated.", "The remaining notes are on the crystal's structure and ground state.", "The gap in r²SCAN+rVV10 is typically 20 to 30% too narrow, by our tests."], "caution": "The crystal's structure or ground state is in some doubt; see the notes after the results.", "structure": {"cell": {"a": 13.603, "b": 8.171, "c": 6.305}, "sites": [["Ca", "4a", 0, 0, 0], ["Ca", "4c", 0.2268, 0.25, 0.4825], ["Ge", "4c", 0.4069, 0.25, 0.9074], ["S", "4c", 0.0582, 0.25, 0.7296], ["S", "4c", 0.4076, 0.25, 0.2554], ["S", "8d", 0.169, 0.5368, 0.2601]], "relaxed_in": "r²SCAN+rVV10", "starting_structure": "a calculated one from the Materials Project"}, "values": {"static_permittivity": 7.9, "electronic_permittivity": 4.33, "ionic_permittivity": 3.57, "refractive_index": 2.08, "principal_refractive_indices": [2.045, 2.047, 2.145], "birefringence": 0.1, "reflectance_below_the_gap": 0.123, "electronic_polarisability_Å3_per_formula_unit": 22.0, "static_permittivity_tensor": [[7.59, 0, 0], [0, 7.75, 0], [0, 0, 8.35]], "electronic_permittivity_tensor": [[4.19, 0, 0], [0, 4.18, 0], [0, 0, 4.6]], "born_charges_e": [{"site": "Ca1", "mean": 2.26, "tensor": [[1.8, -0.68, 0.22], [-0.53, 2.34, -0.42], [-0.07, 0.06, 2.63]]}, {"site": "Ca2", "mean": 2.49, "tensor": [[2.81, 0, 0.11], [0, 2.47, 0], [-0.16, 0, 2.17]]}, {"site": "Ge", "mean": 2.69, "tensor": [[2.37, 0, 0], [0, 2.5, 0], [0, 0, 3.21]]}, {"site": "S1", "mean": -1.85, "tensor": [[-2.31, 0, -0.09], [0, -1.46, 0], [0.04, 0, -1.78]]}, {"site": "S2", "mean": -1.89, "tensor": [[-1.44, 0, -0.06], [0, -1.39, 0], [-0.05, 0, -2.85]]}, {"site": "S3", "mean": -1.85, "tensor": [[-1.62, 0.28, 0.04], [0.31, -2.23, -0.02], [-0.01, 0.02, -1.7]]}], "infrared_active_frequencies_cm-1": [63, 68, 86, 97, 103, 113, 123, 125, 131, 137, 168, 177, 200, 205, 210, 212, 218, 222, 233, 242, 245, 249, 258, 259, 262, 264, 287, 288, 369, 371, 374, 385, 405, 408, 412], "permittivity_that_each_adds": [0.04, 0.05, 0.03, 0.05, 0.0, 0.11, 0.05, 0.01, 0.0, 0.0, 0.01, 0.0, 0.36, 0.23, 0.05, 0.19, 0.26, 0.09, 0.01, 0.06, 0.38, 0.32, 0.0, 0.05, 0.11, 0.23, 0.3, 0.0, 0.22, 0.01, 0.03, 0.16, 0.16, 0.0, 0.01], "other_optical_frequencies_cm-1": [43, 63, 64, 78, 87, 90, 99, 105, 106, 126, 133, 144, 145, 147, 162, 164, 174, 182, 183, 187, 188, 192, 204, 214, 215, 221, 227, 229, 232, 236, 244, 250, 256, 264, 264, 277, 279, 368, 369, 372, 372, 375, 378, 380, 408, 412], "highest_polar_longitudinal_frequency_cm-1": 439}, "ground_state": {"method": "r²SCAN+rVV10", "program": "dft", "energy_above_hull_meV_per_atom": 0, "magnetic_order": "none"}, "notes_on_the_results": {"notes": ["Of the 3.57 that the ions add to the mean permittivity, 0.38 comes from the vibration at 245 cm⁻¹ (kinetic energy 67% S and 33% Ca), 0.36 from that at 200 cm⁻¹ (53% Ca, 28% S and 18% Ge) and 0.32 from that at 249 cm⁻¹ (54% S and 46% Ca). The lowest vibration that adds 0.1 or more is at 113 cm⁻¹ (61% Ca and 31% S), and adds 0.11. The polar vibrations' mean frequency, weighted by what each adds and taken over inverse squares, is 215 cm⁻¹. That leaves out those under 86 cm⁻¹, which together add only 0.09.", "The lowest optical vibration's kinetic energy is 48% S, 39% Ca and 14% Ge, and the highest one's 70% S and 30% Ge.", "The structure's symmetry forbids piezoelectricity.", "The remaining notes are on the crystal's structure and ground state.", "Learned potentials relaxed some other structures of this formula and put them higher, and DFT didn't calculate them, so one may still be lower."]}, "run_times": {"this_property": ["r²SCAN+rVV10 finite-difference Γ-point phonons with their ground state (28 atoms, 24 k-points): 4.0 min on 16 vCPUs (AMD EPYC).", "r²SCAN DFPT permittivity and Born charges with their ground state (28 atoms, 24 k-points, further k-points of its own for the field's response): 41 s on 16 vCPUs (AMD EPYC).", "Together these used 75 vCPU-minutes."]}}